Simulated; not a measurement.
{"formula": "CuNiAuO4", "space_group": "Imma", "property": "Bader charges", "method": {"name": "r²SCAN+U (U = 3 eV on Cu and 2.4 eV on Ni), with Bader's analysis of the density", "program": "our DFT code", "known_error": "In our tests on over 100 crystals, our DFT code's and VASP's mean charges of an element differed by 0.01 e in the median, and by about 0.3 e at most, in perchlorates, where our DFT code's match a calculation with all the electrons."}, "notes": ["Sites are numbered by element in the order of the structure's list, and are given only where an element's atoms differ by 0.05 e or more.", "A Bader charge is not an oxidation state: in a salt it's usually smaller, and in an alloy it also counts how the atoms share the space.", "Our own script averages the atoms' charges, and gives any maximum of the density on a bond between two like atoms of a non-metal or metalloid to those atoms.", "Electrons between the atoms, as in an electride, count as an atom's unless the density has a maximum there.", "The values leave out spin–orbit coupling.", "The remaining notes are on the crystal's structure and ground state.", "r²SCAN+U can choose the wrong magnetic order, or give one to a crystal that really has none."], "caution": "The crystal's structure or ground state is in some doubt; see the notes after the results.", "structure": {"cell": {"a": 5.879, "b": 6.249, "c": 8.559}, "sites": [["Cu", "4e", 0, 0.25, 0.6459], ["Ni", "4c", 0.25, 0.25, 0.25], ["Au", "4a", 0, 0, 0], ["O", "8h", 0, 0.0269, 0.2354], ["O", "8i", 0.2316, 0.25, 0.0018]], "relaxed_in": "r²SCAN+U (U = 3 eV on Cu and 2.4 eV on Ni)", "starting_structure": "a calculated one from the Alexandria database"}, "values": {"mean_charges_e": {"Cu": 0.95, "Ni": 1.34, "Au": 1.53, "O": -0.95}, "charges_of_unlike_sites_e": {"O1": -1.02, "O2": -0.88}, "mean_basin_volumes_Å3": {"Cu": 12.5, "Ni": 8.6, "Au": 12.7, "O": 11.2}}, "ground_state": {"method": "r²SCAN+U", "program": "our DFT code", "energy_above_hull_meV_per_atom": 151, "magnetic_order": "ferromagnetic", "kind_of_order_is_decided_in_this_method": false}, "notes_on_the_results": {"notes": ["The remaining notes are on the crystal's structure and ground state.", "The magnetic order is undecided, since the lowest states are too close to rank with confidence.", "The crystal comes out as a metal with its U, which suits insulators: a U favours moments, and an order of charges or orbitals that would open a gap can be missed."]}, "run_times": {"this_property": ["Our DFT code, r²SCAN+U single point with Bader charges (14 atoms, 576 k-points, spin-polarised): 53 s on 16 vCPUs (AMD EPYC)."]}}